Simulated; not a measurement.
{"formula": "NiPtF6", "space_group": "P-31c", "property": "effective masses", "method": {"name": "r²SCAN+U without spin–orbit coupling or phonons, as the bare bands' conductivity masses, averaged over each edge's carriers at 300 K", "program": "The DFT code and BoltzTraP2 26.3.1"}, "notes": ["A carrier's mass is the harmonic mean over directions.", "The distance to the next band is the least at one k-point, among the states within 0.1 eV of the edge.", "A density-of-states mass is that of one band with both spins which would hold as many carriers.", "Spin–orbit coupling on its heavy atoms can change the masses markedly.", "The moments are held in their order, which a real crystal may have lost at 300 K. Another order, even of nearly the same energy, can halve or double a heavy mass.", "These masses can depend strongly on the U, and with the same U two codes differed by a quarter in one of our tests. Real carriers in such a crystal may hop as small polarons, which are left out.", "The remaining notes are on the crystal's structure and ground state.", "In our tests on five chlorides and bromides, the gap in r²SCAN with a U was up to 1.5 eV too narrow. We have tested no fluoride, whose gap may be several eV too narrow.", "With spin–orbit coupling a gap in r²SCAN+U is usually too narrow, so it needn't be nearer the real one than the gap without.", "r²SCAN+U can choose the wrong magnetic order, or give one to a crystal that really has none."], "caution": "Some of these results are doubtful; see the notes after them.", "structure": {"cell": {"a": 4.856, "c": 9.187}, "sites": [["Ni", "2c", "1/3", "2/3", 0.25], ["Pt", "2b", 0, 0, 0], ["F", "12i", 0.0021, 0.3278, 0.1231]], "relaxed_in": "r²SCAN+U (U = 2.4 eV on Ni)", "starting_structure": "a calculated one from the Alexandria database"}, "values": {"electron_mass_mₑ": 3.5, "electron_masses_by_direction_mₑ": {"in the ab plane": 5.5, "along c": 2.1}, "electron_density_of_states_mass_mₑ": 9.0, "effective_density_of_conduction_states_at_300_K_per_cm3": 6.8e+20, "conduction_bottom_at": "M", "distance_to_the_next_conduction_band_of_its_spin_eV": 0.0, "distance_to_the_conduction_bottom_of_the_other_spin_eV": 0.04, "hole_mass_mₑ": 6.5, "hole_masses_by_direction_mₑ": {"in the ab plane": 7.0, "along c": 5.7}, "hole_density_of_states_mass_mₑ": 6.6, "effective_density_of_valence_states_at_300_K_per_cm3": 4.2e+20, "valence_top_at": "Γ", "distance_to_the_next_valence_band_of_its_spin_eV": 0.0, "distance_to_the_valence_top_of_the_other_spin_eV": 0.09}, "ground_state": {"method": "r²SCAN+U", "program": "dft", "energy_above_hull_meV_per_atom": 9, "magnetic_order": "ferromagnetic"}, "notes_on_the_results": {"notes": ["Two bands of one spin meet at the valence top.", "The remaining notes are on the crystal's structure and ground state.", "The crystal lies 9 meV per atom above another structure of this formula, a measured one (COD 1536617) in space group R-3."], "on_the_method": {"known_error": "We have no test on magnets or on bands as narrow as its electrons' and holes', whose masses depend strongly on the functional and the U, and whose real carriers often hop as small polarons."}}, "run_times": {"this_property": ["r²SCAN+U single point with band energies, 5 runs (16 atoms, 256 k-points, spin-polarised): from 16 s (bands at 44 k-points) to 44 s (bands at 320 k-points) on 16 vCPUs (AMD EPYC), summing to 2.5 min.", "BoltzTraP2, band interpolation and Boltzmann transport (16 atoms, 20 bands, 537 irreducible k-points): 18 s on 4 vCPUs (AMD EPYC).", "Together these used 41 vCPU-minutes."]}}